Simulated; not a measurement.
{"formula": "ScCu", "space_group": "Pm-3m", "property": "relaxed structure and ground state", "method": {"name": "HSEsol", "program": "dft", "in_general": "The crystal is relaxed with density functional theory in a plane-wave PAW code, using HSEsol, a hybrid of PBEsol with a quarter of exact exchange at short range, with spin. DFT starts from a learned potential's guess (PET-MAD or PET-OMat) where that lies near the starting structure, and from the starting structure too where the guess goes far. A few collinear magnetic orders are tried wherever a moment survives, and the relaxation keeps the starting symmetry unless such an order lowers it. All this is at 0 K, for perfectly ordered crystals, without zero-point energy, spin–orbit coupling, a Hubbard U or long-range dispersion forces. Here r²SCAN relaxes each crystal first and searches its magnetic orders. HSEsol then relaxes it again on a coarser k-mesh, and its energy is corrected to the usual mesh by the change that r²SCAN shows between the two. In HSE06, where we tested it, that leaves an error of about 2 meV per atom in an insulator, and up to 20 in a metal. Where both functionals give a crystal no moments and a gap of over 0.15 eV, and r²SCAN shows that the coarser mesh displaces its structure, that is corrected in the same way.", "caveats": ["HSEsol keeps HSE06's screening length, which HSE06's authors chose partly by its agreement with 13 solids' measured band gaps."]}, "notes": ["HSEsol began from r²SCAN's result, and ran on a coarser k-mesh. Its energy is corrected to the usual mesh by the change that r²SCAN shows between the two, which in a metal leaves it uncertain by 5 to 20 meV per atom."], "values": {"volume_Å3_per_atom": 16.83, "density_g_per_cm3": 5.35, "formation_energy_eV_per_atom": -0.254, "band_gap_eV": 0.0, "magnetic_order": "none"}, "structure": {"cell": {"a": 3.228}, "sites": [["Sc", "1a", 0, 0, 0], ["Cu", "1b", 0.5, 0.5, 0.5]], "relaxed_in": "HSEsol", "starting_structure": "a measured one from the Crystallography Open Database", "before_relaxation": {"space_group": "Pm-3m", "cell": {"a": 3.256}, "sites": [["Sc", "1a", 0, 0, 0], ["Cu", "1b", 0.5, 0.5, 0.5]]}}, "measured": ["Measured at an unlisted temperature: a = 3.256 Å (Transactions of the Metallurgical Society of AIME 224, 1082, 1962; COD 1523972). The relaxed volume is 2.6% smaller."], "notes_on_the_results": {"notes": ["Relaxed ScCu: space group Pm-3m, 2 atoms in the primitive cell, 16.83 Å³ per atom, 5.35 g/cm³", "Neighbours: Sc has 8 Cu at 2.80 Å and 6 Sc at 3.23 Å. Cu has 8 Sc at 2.80 Å and 6 Cu at 3.23 Å.", "Formation energy: −0.254 eV per atom, from hcp Sc (space group P6_3/mmc, ferromagnetic in the lowest state that our search found in HSEsol, unlike the real metal) and fcc Cu (space group Fm-3m).", "Magnetism: no moments. No lower state with moments came from a search in r²SCAN.", "r²SCAN had relaxed the crystal to 16.95 Å³ per atom.", "Band gap (HSEsol): none, so it is a metal."]}, "run_times": {"this_calculation": ["r²SCAN single point, 11 runs: from 3 s (2 atoms, 1,458 k-points, light settings) to 7 s (4 atoms, 1,024 k-points, spin-polarised, light settings) on 4 vCPUs, summing to 54 s.", "r²SCAN relaxation (2 atoms, 2,916 k-points, 5 steps): 4 s on 4 vCPUs (Intel Xeon 6975P-C).", "r²SCAN relaxation (2 atoms, 6,912 k-points, 4 steps): 3 s on one H100 GPU.", "HSEsol relaxation (2 atoms, 1,372 k-points, 4 steps): 70 s on 16 vCPUs (AMD EPYC).", "Together these used 23 vCPU-minutes and 3 s of an H100."]}}